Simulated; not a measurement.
{"formula": "MgGaAs", "space_group": "C2", "property": "Bader charges", "method": {"name": "r²SCAN, with Bader's analysis of the density", "program": "our DFT code", "known_error": "In our tests on over 100 crystals, our DFT code's and VASP's mean charges of an element differed by 0.01 e in the median, and by about 0.3 e at most, in perchlorates, where our DFT code's match a calculation with all the electrons."}, "notes": ["A Bader charge is not an oxidation state: in a salt it's usually smaller, and in an alloy it also counts how the atoms share the space.", "Our own script averages the atoms' charges, and gives any maximum of the density on a bond between two like atoms of a non-metal or metalloid to those atoms."], "caution": "The crystal's structure or ground state is in some doubt; see the notes after the results.", "values": {"mean_charges_e": {"Mg": 1.61, "Ga": 0.19, "As": -1.8}, "mean_basin_volumes_Å3": {"Mg": 7.0, "Ga": 20.2, "As": 39.9}}, "structure": {"cell": {"a": 7.859, "b": 4.545, "c": 7.936, "beta": 108.54}, "sites": [["Mg", "4c", 0.2322, 0, 0.1499], ["Ga", "4c", 0.1925, 0.0612, 0.5131], ["As", "4c", 0.0868, 0.998, 0.785]], "relaxed_in": "r²SCAN", "starting_structure": "a calculated one from the Alexandria database"}, "ground_state": {"method": "r²SCAN", "program": "our DFT code", "energy_above_hull_meV_per_atom": 117, "magnetic_order": "none"}, "repeats": [{"of": "Bader's analysis", "report": ["The program critic2 divided VASP's r²SCAN density of our DFT code's structure among the atoms by Bader's method.", "Bader charges, in e, as each element's mean: Mg +1.56, Ga +0.19 and As −1.74."]}], "notes_on_the_results": {"notes": ["The remaining notes are on the crystal's structure and ground state.", "In r²SCAN, a gap as narrow as this crystal's is often half the real one, or less."]}, "run_times": {"this_property": ["Our DFT code, r²SCAN single point with Bader charges (6 atoms, 256 k-points): 28 s on 4 vCPUs (Intel Xeon)."]}}